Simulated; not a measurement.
{"molecule": "Si(OMe)3(OPh)", "what": "How trimethoxy(phenoxy)silane ionises, takes up an electron and breaks into ions, in the gas", "formula": "C9H14O4Si", "ligands": {"OMe": "methoxo", "OPh": "phenoxo"}, "about": "Each species is calculated as one molecule in vacuum, in its lowest form found. Molecules are chosen to fill series, and some have never been made.", "series": ["The ions of Si(OPh)X3, in the gas", "The ions of Si(OMe)3X, in the gas", "Ions by the loss of X from Si(OPh)X3, in the gas", "Ions by the loss of OMe from Si(OMe)3X, in the gas", "Ions by the loss of OPh from Si(OPh)X3, in the gas", "Ions by the loss of X from Si(OMe)3X, in the gas"], "method": {"program": "PySCF 2.15.1, with density fitting. Our own code converges most of its orbitals, by direct minimisation, moves the atoms, and does some of its sums in a faster order.", "structures": "Relaxed in ωB97X-D3(BJ) and def2-TZVP (def2-SVP on C and H past 12 atoms), with core potentials beyond Kr, and with diffuse s and p functions for an anion. Differences of its forces gave the harmonic vibrations. Hirshfeld's charges and spins rest on spherical, spin-restricted Hartree–Fock atoms in their ground configurations, with fractional fillings.", "search": "A neutral's shapes, conformers and spins were searched with the learned potential OrbMol-v2, and then with DFT. Each ion was relaxed in its likely spins, first in def2-SVP, from the neutral's structure, from forms that the potential proposed and, with up to 8 atoms, from stretched and bent ones. It's the lowest form that any start reached, even if its bonds changed. Other isomers weren't searched for, and may lie lower.", "energies": "Differences of single points on those structures, with all electrons and scalar relativity (X2C), in x2c-TZVPPall with diffuse s, p and d functions (on H, x2c-TZVPall with a diffuse s). Each electronic state is the lowest found in ωB97X-D3(BJ), and the other methods start from it. Open shells are unrestricted, and so is a singlet where that was found to lower it. The main method is ωB97M-V, whose VV10 term is added after convergence, and B2GP-PLYP is a double hybrid. Each species has the spin that is lowest in ωB97M-V, unless all three other functionals put another lower. PBE0, and r²SCAN more so, tend to spread a hole or an extra electron too widely, which makes such ions too stable. An anion counts only if it holds its electron, in ωB97M-V and at its own structure, since the energy of one that doesn't depends on the basis.", "shared_terms": "Every method's value includes the same spin–orbit shift, from two-component X2C with Boettger's screening, in a split-valence basis, with 30% exact and 70% non-collinear Slater exchange, whose spin part is scaled where a transition metal's spin would otherwise change. In tests that scaling itself lowered a state by up to 0.14 eV (2% of an ionisation energy), and which states had it isn't recorded. The shift can also miss much of a degenerate level's lowering, which matters most in small radicals of heavy metals. Adiabatic values and thresholds are for 0 K, with the same unscaled zero-point energies. Vertical ones have none. An affinity is positive where the anion lies below the neutral.", "neutrals_whose_search_was_refined_in_PBE0-D3(BJ)_in_dft": ["Si(OMe)3(OPh)", "OCH3", "Si(OMe)3", "OPh"]}, "checks_against_measurements": ["On 58 measured vertical ionisation energies of main-group molecules (all closed-shell, and mostly halides, hydrides and organics), ωB97M-V is off by a mean of 0.14 eV (1.3%), which passes the limit of 3% that was set beforehand, as do its trends. It had no case like this one, so this counts as unchecked.", "On 34 measured adiabatic ionisation energies of main-group molecules (mostly small hydrides, halides and alkyls, and none of Ga, In, Sn or Zn), ωB97M-V is off by a mean of 0.16 eV (1.6%), which passes the limit of 3% that was set beforehand, as do its trends. It had no case like this one, so this counts as unchecked.", "On 16 measured thresholds of dissociative ionisation (of halomethanes, three hydrides and three carbonyls), ωB97M-V is off by a mean of 0.25 eV (2.1%), which passes the limit of 3% that was set beforehand, as do its trends. It had no case like this one, so this counts as unchecked.", "Vertical affinities and the other thresholds have no check of their own."], "check_of_the_search": "120 of these molecules, of up to 25 atoms, were drawn at random and calculated again from other starts, with twice the search. Of 63 main-group ones, 59 kept their ionisation energies and adiabatic affinity within 0.05 eV (about 0.5% of an ionisation energy), and in 1 a value changed by over 0.2 eV or only one search found the ion. Of 57 with a transition metal, 54 kept their ionisation energies and adiabatic affinity within 0.05 eV (about 0.5% of an ionisation energy), and in none a value changed by over 0.2 eV or only one search found the ion.", "check_in_a_second_code": "Psi4 1.11 repeated ωB97M-V's single points for 56 small molecules drawn at random, from its own first guess and with no search for the electronic state. Of 99 adiabatic ionisation energies and affinities, 88 agree within 0.02 eV (about 0.2% of an ionisation energy, or 1% of an affinity), and 9 differ by over 0.1 eV. In 8 of those Psi4's total energies are the higher, as they would be if it stopped in a higher state. The median difference is 0.3 meV. ", "doubts": ["Some of these results are doubtful; see the notes after them."], "ionisation": {"vertical_ionisation_energy": {"eV": {"ωB97M-V": 8.4, "PBE0-D3(BJ)": 8.31, "r²SCAN-D4": 8.2, "B2GP-PLYP-D3(BJ)": 8.46}, "agreement": "They agree on its sign, and span 0.26 eV (3% of ωB97M-V's).", "of_which_eV": {"spin–orbit": 0.0}}, "adiabatic_ionisation_energy": {"eV": {"ωB97M-V": 7.88, "PBE0-D3(BJ)": 7.82, "r²SCAN-D4": 7.76, "B2GP-PLYP-D3(BJ)": 7.96}, "agreement": "They agree on its sign, and span 0.20 eV (3% of ωB97M-V's).", "of_which_eV": {"zero-point": -0.02, "spin–orbit": 0.0}}, "the_ion's_relaxation_from_the_neutral's_structure_in_ωB97M-V_eV": -0.5, "the_orbital_that_is_emptied_in_ωB97M-V": {"percent_on": {"C 2p": 81, "O 2p": 17}, "rms_radius_Å": 2.0, "without_that_electron_it_is_a": "doublet"}}, "attachment": {"notes": ["At the neutral's structure, Si(OMe)3(OPh)⁻ isn't bound in these calculations, so no vertical affinity is given.", "No form of Si(OMe)3(OPh)⁻ was found that holds its electron and lies less than 1 eV above Si(OMe)3(OPh), in ωB97X-D3(BJ) and without zero-point energy."]}, "breaking": {"a_threshold_is": "The least energy that an electron has to bring, for two parts at rest in their lowest forms. An ion can appear later than that, since no barrier or rate of breaking is calculated, and attachment happens only at the molecule's resonances, which aren't calculated either. A negative threshold means that the step gives out energy. To break a bond into neutrals or an ion pair, an electron usually has to excite the molecule first, which can take several eV more than the energy given. Only the breaks that are listed were calculated, and another, such as one within a ligand or the loss of H2 or HX, may need less.", "breaks": [{"parts": [{"species": "Si(OMe)2(OPh)", "name": "dimethoxo(phenoxo)silicon", "spins": {"Si(OMe)2(OPh)": "doublet", "Si(OMe)2(OPh)⁺": "singlet", "Si(OMe)2(OPh)⁻": "singlet"}, "in_ωB97M-V_eV": {"adiabatic ionisation energy": 6.04, "adiabatic electron affinity": 1.97}}, {"species": "OCH3", "name": "methoxy radical", "spins": {"OCH3": "doublet", "OCH3⁺": "singlet", "OCH3⁻": "singlet"}, "in_ωB97M-V_eV": {"adiabatic ionisation energy, to OCH3⁺ (rearranged)": 7.17, "adiabatic electron affinity": 1.46}, "notes": ["OCH3⁺ has 1 stretched or broken C–H bond (1.89 Å) and 1 new O–H contact at a bonding distance (0.98 Å).", "In the search's def2-SVP, the lowest form with the neutral's bonds is a triplet 3.5 eV higher, which may not be a minimum."]}], "thresholds": [{"bond dissociation energy at 0 K": "Si(OMe)3(OPh) → Si(OMe)2(OPh) + OCH3", "eV": {"ωB97M-V": 5.36, "PBE0-D3(BJ)": 5.03, "r²SCAN-D4": 4.97, "B2GP-PLYP-D3(BJ)": 5.32}, "agreement": "They agree on its sign, and span 0.39 eV (7% of ωB97M-V's).", "of_which_eV": {"zero-point": -0.2, "spin–orbit": 0.0}}, {"dissociative ionisation": "e⁻ + Si(OMe)3(OPh) → Si(OMe)2(OPh)⁺ + OCH3 + 2 e⁻", "eV": {"ωB97M-V": 11.4, "PBE0-D3(BJ)": 11.29, "r²SCAN-D4": 11.27, "B2GP-PLYP-D3(BJ)": 11.4}, "agreement": "They agree on its sign, and span 0.13 eV (1% of ωB97M-V's).", "of_which_eV": {"zero-point": -0.16, "spin–orbit": 0.0}, "dissociation_energy_of_Si(OMe)3(OPh)⁺_into_these_in_ωB97M-V_eV": 3.52}, {"dissociative ionisation": "e⁻ + Si(OMe)3(OPh) → Si(OMe)2(OPh) + OCH3⁺ (rearranged) + 2 e⁻", "eV": {"ωB97M-V": 12.54, "PBE0-D3(BJ)": 12.39, "r²SCAN-D4": 12.41, "B2GP-PLYP-D3(BJ)": 12.49}, "agreement": "They agree on its sign, and span 0.15 eV (1% of ωB97M-V's).", "of_which_eV": {"zero-point": -0.09, "spin–orbit": 0.0}, "dissociation_energy_of_Si(OMe)3(OPh)⁺_into_these_in_ωB97M-V_eV": 4.66}, {"dissociative attachment": "e⁻ + Si(OMe)3(OPh) → Si(OMe)2(OPh)⁻ + OCH3", "eV": {"ωB97M-V": 3.4, "PBE0-D3(BJ)": 3.28, "r²SCAN-D4": 3.29, "B2GP-PLYP-D3(BJ)": 3.57}, "agreement": "They agree on its sign, and span 0.29 eV (9% of ωB97M-V's).", "of_which_eV": {"zero-point": -0.27, "spin–orbit": 0.0}}, {"dissociative attachment": "e⁻ + Si(OMe)3(OPh) → Si(OMe)2(OPh) + OCH3⁻", "eV": {"ωB97M-V": 3.9, "PBE0-D3(BJ)": 3.65, "r²SCAN-D4": 3.58, "B2GP-PLYP-D3(BJ)": 3.82}, "agreement": "They agree on its sign, and span 0.32 eV (8% of ωB97M-V's).", "of_which_eV": {"zero-point": -0.23, "spin–orbit": 0.0}}, {"ion pair": "e⁻ + Si(OMe)3(OPh) → Si(OMe)2(OPh)⁺ + OCH3⁻ + e⁻", "eV": {"ωB97M-V": 9.94, "PBE0-D3(BJ)": 9.91, "r²SCAN-D4": 9.89, "B2GP-PLYP-D3(BJ)": 9.9}, "agreement": "They agree on its sign, and span 0.05 eV (1% of ωB97M-V's).", "of_which_eV": {"zero-point": -0.19, "spin–orbit": 0.0}}]}, {"parts": [{"species": "Si(OMe)3", "name": "trimethoxosilicon", "spins": {"Si(OMe)3": "doublet", "Si(OMe)3⁺": "singlet", "Si(OMe)3⁻": "singlet"}, "in_ωB97M-V_eV": {"adiabatic ionisation energy": 5.95, "adiabatic electron affinity": 1.53}}, {"species": "OPh", "name": "phenoxyl radical", "spins": {"OPh": "doublet", "OPh⁺": "singlet", "OPh⁻": "singlet"}, "in_ωB97M-V_eV": {"adiabatic ionisation energy": 8.56, "adiabatic electron affinity": 2.2}}], "thresholds": [{"bond dissociation energy at 0 K": "Si(OMe)3(OPh) → Si(OMe)3 + OPh", "eV": {"ωB97M-V": 4.64, "PBE0-D3(BJ)": 4.34, "r²SCAN-D4": 4.25, "B2GP-PLYP-D3(BJ)": 4.75}, "agreement": "They agree on its sign, and span 0.50 eV (11% of ωB97M-V's).", "of_which_eV": {"zero-point": -0.16, "spin–orbit": 0.0}}, {"dissociative ionisation": "e⁻ + Si(OMe)3(OPh) → Si(OMe)3⁺ + OPh + 2 e⁻", "eV": {"ωB97M-V": 10.59, "PBE0-D3(BJ)": 10.51, "r²SCAN-D4": 10.47, "B2GP-PLYP-D3(BJ)": 10.72}, "agreement": "They agree on its sign, and span 0.25 eV (2% of ωB97M-V's).", "of_which_eV": {"zero-point": -0.1, "spin–orbit": 0.0}, "dissociation_energy_of_Si(OMe)3(OPh)⁺_into_these_in_ωB97M-V_eV": 2.72}, {"dissociative ionisation": "e⁻ + Si(OMe)3(OPh) → Si(OMe)3 + OPh⁺ + 2 e⁻", "eV": {"ωB97M-V": 13.2, "PBE0-D3(BJ)": 13.05, "r²SCAN-D4": 13.02, "B2GP-PLYP-D3(BJ)": 13.14}, "agreement": "They agree on its sign, and span 0.18 eV (1% of ωB97M-V's).", "of_which_eV": {"zero-point": -0.13, "spin–orbit": 0.0}, "dissociation_energy_of_Si(OMe)3(OPh)⁺_into_these_in_ωB97M-V_eV": 5.33}, {"dissociative attachment": "e⁻ + Si(OMe)3(OPh) → Si(OMe)3⁻ + OPh", "eV": {"ωB97M-V": 3.11, "PBE0-D3(BJ)": 3.04, "r²SCAN-D4": 3.03, "B2GP-PLYP-D3(BJ)": 3.45}, "agreement": "They agree on its sign, and span 0.42 eV (14% of ωB97M-V's).", "of_which_eV": {"zero-point": -0.23, "spin–orbit": 0.0}}, {"dissociative attachment": "e⁻ + Si(OMe)3(OPh) → Si(OMe)3 + OPh⁻", "eV": {"ωB97M-V": 2.44, "PBE0-D3(BJ)": 2.18, "r²SCAN-D4": 2.1, "B2GP-PLYP-D3(BJ)": 2.35}, "agreement": "They agree on its sign, and span 0.34 eV (14% of ωB97M-V's).", "of_which_eV": {"zero-point": -0.2, "spin–orbit": 0.0}}, {"ion pair": "e⁻ + Si(OMe)3(OPh) → Si(OMe)3⁺ + OPh⁻ + e⁻", "eV": {"ωB97M-V": 8.4, "PBE0-D3(BJ)": 8.35, "r²SCAN-D4": 8.31, "B2GP-PLYP-D3(BJ)": 8.32}, "agreement": "They agree on its sign, and span 0.09 eV (1% of ωB97M-V's).", "of_which_eV": {"zero-point": -0.14, "spin–orbit": 0.0}}]}], "notes": ["In ωB97M-V the lowest dissociative ionisation here is e⁻ + Si(OMe)3(OPh) → Si(OMe)3⁺ + OPh + 2 e⁻, at 10.59 eV. It's the lowest in the other methods too.", "In ωB97M-V the lowest dissociative attachment here is e⁻ + Si(OMe)3(OPh) → Si(OMe)3 + OPh⁻, at 2.44 eV. It's the lowest in the other methods too."]}, "structures": [{"species": "Si(OMe)3(OPh)", "spin": "singlet", "in_ωB97X-D3(BJ)": {"parts": [{"part": "Si", "count": 1, "Hirshfeld_charge_e": 0.56}, {"part": "OMe", "count": 3, "distances_Å": {"Si–O": 1.626}, "Hirshfeld_charge_e": -0.13}, {"part": "OPh", "count": 1, "distances_Å": {"Si–O": 1.639}, "Hirshfeld_charge_e": -0.17}], "angles_degrees": {"O–Si–O": [106, 108, 113]}, "zero_point_energy_eV": 6.161, "atoms_Å": "Si 0.000 0.000 0.000; C 0.496 0.291 -2.609; O -0.402 0.429 -1.517; H -0.029 0.595 -3.527; H 1.382 0.932 -2.473; H 0.830 -0.754 -2.721; C -1.610 1.813 1.113; O -1.204 0.456 0.991; H -1.911 2.225 0.136; H -0.796 2.431 1.528; H -2.469 1.855 1.799; C -0.831 -2.535 0.044; O 0.228 -1.598 0.179; H -0.413 -3.546 0.163; H -1.304 -2.461 -0.950; H -1.602 -2.372 0.815; C 1.706 0.142 2.654; C 2.487 0.217 3.809; C 3.695 0.916 3.810; C 4.122 1.546 2.639; C 3.352 1.480 1.479; C 2.143 0.776 1.487; O 1.421 0.751 0.324; H 0.763 -0.408 2.658; H 2.143 -0.281 4.720; H 4.301 0.970 4.718; H 5.067 2.097 2.626; H 3.670 1.967 0.554"}}, {"species": "Si(OMe)3(OPh)⁺", "spin": "doublet", "⟨S²⟩_in_ωB97M-V": 0.78, "starts_relaxed": {"by the learned potential": 40, "by DFT": 2}, "in_ωB97X-D3(BJ)": {"parts": [{"part": "Si", "count": 1, "Hirshfeld_charge_e": 0.6, "Hirshfeld_spin": 0.01}, {"part": "OMe", "count": 2, "distances_Å": {"Si–O": 1.597}, "Hirshfeld_charge_e": -0.06, "Hirshfeld_spin": 0.0}, {"part": "OMe", "count": 1, "distances_Å": {"Si–O": 1.607}, "Hirshfeld_charge_e": -0.07, "Hirshfeld_spin": 0.0}, {"part": "OPh", "count": 1, "distances_Å": {"Si–O": 1.737}, "Hirshfeld_charge_e": 0.6, "Hirshfeld_spin": 0.98}], "angles_degrees": {"O–Si–O": [100, 105, 108, 112, 118]}, "zero_point_energy_eV": 6.144, "atoms_Å": "Si 0.000 0.000 0.000; C -0.174 0.923 -2.546; O -0.640 0.844 -1.195; H -0.995 1.311 -3.163; H 0.683 1.611 -2.610; H 0.123 -0.069 -2.919; C -1.807 1.158 1.684; O -0.854 0.140 1.347; H -2.293 1.552 0.780; H -1.301 1.977 2.217; H -2.562 0.708 2.343; C -0.474 -2.587 -0.574; O 0.440 -1.517 -0.294; H 0.115 -3.503 -0.713; H -1.042 -2.380 -1.494; H -1.174 -2.726 0.265; C 3.685 1.168 1.123; C 4.663 0.909 2.048; C 4.443 -0.072 3.050; C 3.222 -0.793 3.116; C 2.227 -0.556 2.203; C 2.442 0.435 1.176; O 1.557 0.716 0.280; H 3.805 1.911 0.332; H 5.611 1.452 2.020; H 5.226 -0.274 3.786; H 3.079 -1.538 3.902; H 1.277 -1.093 2.235"}}], "notes_on_the_results": {"doubts": ["In the reference determinant of B2GP-PLYP-D3(BJ), OPh is a mixture of spins (⟨S²⟩ is 0.97, against 0.75 for a pure doublet), which makes B2GP-PLYP-D3(BJ) less sure."]}, "run_times": ["ωB97X-D3(BJ) relaxations of a neutral species, with its vibrations, and its single points in four functionals and with spin–orbit coupling, and its ions at that structure, its Hartree–Fock orbitals and its dipole in small fields, in PySCF, 2 runs (23 to 28 atoms): 1,630 to 1,994 s each on 16 vCPUs (AMD EPYC, Intel Xeon).", "search over the ions' shapes, conformers and spins, with the learned potential OrbMol-v2, 5 runs (5 to 28 atoms): 34 to 261 s each on 4 vCPUs (AMD EPYC).", "ωB97X-D3(BJ) relaxations of a cation, with its vibrations, and its single points in four functionals and with spin–orbit coupling, in PySCF, 2 runs (23 to 28 atoms): 1,186 to 2,831 s each on 16 vCPUs (AMD EPYC).", "ωB97X-D3(BJ) relaxations of an anion, in PySCF (28 atoms): 1,092 s on 16 vCPUs (AMD EPYC).", "search over shapes, conformers and spins, with the learned potential OrbMol-v2 (23 atoms): 71 s on 4 vCPUs (AMD EPYC).", "ωB97X-D3(BJ) relaxations of an anion, with its vibrations, and its single points in four functionals and with spin–orbit coupling, in PySCF (23 atoms): 1,257 s on 16 vCPUs (AMD EPYC).", "ωB97X-D3(BJ) relaxations of a neutral species, with its vibrations, and its single points in four functionals and with spin–orbit coupling, and its ions at that structure, its Hartree–Fock orbitals and its dipole in small fields, in PySCF (5 atoms): 64 s on 4 vCPUs (AMD EPYC).", "ωB97X-D3(BJ) relaxations of a cation, with its vibrations, and its single points in four functionals and with spin–orbit coupling, in PySCF (5 atoms): 71 s on 4 vCPUs (AMD EPYC).", "ωB97X-D3(BJ) relaxations of an anion, with its vibrations, and its single points in four functionals and with spin–orbit coupling, in PySCF (5 atoms): 70 s on 4 vCPUs (AMD EPYC).", "ωB97X-D3(BJ) relaxations of a neutral species, with its vibrations, and its single points in four functionals and with spin–orbit coupling, and its ions at that structure, its Hartree–Fock orbitals and its dipole in small fields, in PySCF, 2 runs (12 to 16 atoms): 668 to 677 s each on 8 vCPUs (AMD EPYC, Intel Xeon).", "ωB97X-D3(BJ) relaxations of a cation, with its vibrations, and its single points in four functionals and with spin–orbit coupling, in PySCF, 2 runs (12 to 16 atoms): 380 to 761 s each on 8 vCPUs (AMD EPYC).", "ωB97X-D3(BJ) relaxations of an anion, with its vibrations, and its single points in four functionals and with spin–orbit coupling, in PySCF, 2 runs (12 to 16 atoms): 639 to 886 s each on 8 vCPUs (AMD EPYC)."]}